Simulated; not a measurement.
{"material": "amorphous Ba₀.₅Y₀.₅O₁.₀₇N₀.₁₂ on Si", "family": "amorphous insulators on silicon, germanium and other cubic channels", "design": {"channel": "Si", "host": "Y", "guest": "Ba", "share": 0.5, "nitrogen": 0.1}, "what": "one periodic stack of amorphous Ba₀.₅Y₀.₅O₁.₀₇N₀.₁₂ and Si(001), with two interfaces", "formula": "Ba23Y23N7O63Si88", "method": "A stack is periodic, with two abrupt interfaces on Si(001), and has no native oxide, interlayer, hydrogen or fixed charge. The insulator has just enough extra anions to take the electrons of the faces' cut bonds. The insulator was melted and quenched between the faces by the learned potential PET-MAD, with every mass set to 25 u, under restraints that keep the channel whole, its back bonds free of anions, the anions apart and the film unpolarised. Then r²SCAN relaxed it for up to about eight steps at one k-point, with the channel's inner planes held, and lined up the two sides by the potentials at their atoms. The insulator's edges are medians over 6 cells of the glass alone, which PET-MAD quenched and r²SCAN relaxed. They are from PBE0 with 1/ε∞ of exact exchange, in one snapshot of PET-MAD's zero-point and 300 K vibrations. The channel's edges are HSE06's at r²SCAN's lattice, with the valence edge raised as spin–orbit coupling raises r²SCAN's. The code is our DFT code, but for the channel's lattice and spin–orbit shift and the glass's ε∞, which are VASP's.", "check_against_measurements": {"summary": "This method failed its check, against internal photoemission from one group on 12 channels and photoemission from seven groups on silicon. Between channels, a change in the insulator's conduction edge over the channel's valence edge was 0.68 eV off (root mean square), where 0.5 was allowed and predicting no change gives 0.70. A change of insulator was 0.69 eV off for electrons, against 0.64, and 0.87 for holes, against 0.92. Without silica, both were about twice as far off as predicting no change. Against internal photoemission, the conduction edges of insulators other than silica lay 0.5 eV too low on silicon, on average, and 0.5 eV too high on germanium. Barriers for holes were 0.7 eV too high on average, and Al₂O₃'s and HfO₂'s on silicon 0.9 to 2.3 eV too high. Nine of the alloy channels weren't compared, SiGe among them. The channel's gap, which the barrier for electrons subtracts, is unchecked, as are the density, the permittivity and the bonds.", "properties": {}}, "caveats": ["The potential feels no long-range field, and it sets where the ions near the interface end up, and so the interface's dipole. Melting eight pairs again in r²SCAN moved their mean barriers by up to 0.7 eV, and the standard errors leave that out.", "A stack has a gap if r²SCAN gives it over 0.3 eV at its one k-point. The others are averaged in, and the mean is unsound if they are the majority.", "By our own rule, a cell is partly crystallised if its cations' strongest Bragg peak is over half a perfect crystal's. Glassy ones have 0.15 to 0.4 of it, and some lie between.", "The hybrid's gaps of these glasses can miss those of real films by about 2 eV either way. Silica's is 9.9 eV against a measured 8.9 (Afanas'ev and Stesmans, 2000)."], "against_photoemission": "This very pair wasn't compared. In the check's Y₂O₃ on Si, the insulator's conduction edge over the channel's valence edge is 0.13 eV below the median of 2 series of measurements (whose values span 0.4 eV), and the barrier for holes is 0.14 eV below the median of 2 series of measurements (whose values span 0.8 eV). Nitrogen moves the valence edge, and this design may miss by another amount.", "this_stack": {"electron_barrier_ev": 0.983, "hole_barrier_ev": 1.158, "r2scan_gap_at_one_k_point_ev": 1.205}, "mean_of_all_stacks": {"electron_barrier_ev": 1.004, "hole_barrier_ev": 1.142, "percent_with_a_gap": 70.0}, "partly_crystallised": false, "strongest_bragg_peak_of_the_cations": 0.217, "mean_atom_of_the_channel_faces": {"bonds_to_insulator_anions": 2.0, "bonds_to_insulator_cations": 0.0, "bonds_along_the_face": 0.0, "share_with_under_four_bonds": 0.0}, "largest_force_left_ev_angstrom": 0.147, "quench_ps": 13.8, "structure_from_learned_potential": {"lattice_angstrom": [[10.88, 0.0, 0.0], [0.0, 10.88, 0.0], [0.0, 0.0, 35.311]], "sites_fractional": [["Si", 0.9813, 0.9798, 0.3852], ["Si", 0.2733, 0.27, 0.3872], ["Si", 0.0212, 0.523, 0.3874], ["Si", 0.2352, 0.7229, 0.3817], ["Si", 0.5256, 0.0215, 0.3841], ["Si", 0.7287, 0.2323, 0.3877], ["Si", 0.4753, 0.4815, 0.3823], ["Si", 0.774, 0.7736, 0.3849], ["Si", 0.1239, 0.3734, 0.3491], ["Si", 0.3776, 0.1278, 0.3478], ["Si", 0.1262, 0.8743, 0.3473], ["Si", 0.374, 0.6209, 0.3426], ["Si", 0.6249, 0.373, 0.3477], ["Si", 0.8746, 0.1274, 0.3484], ["Si", 0.6287, 0.8761, 0.3459], ["Si", 0.8781, 0.6256, 0.3481], ["Si", 0.0002, 0.2503, 0.3094], ["Si", 0.2516, 0.0015, 0.3092], ["Si", 0.0004, 0.7503, 0.3081], ["Si", 0.245, 0.495, 0.3072], ["Si", 0.5008, 0.2507, 0.3079], ["Si", 0.7527, 0.0026, 0.3079], ["Si", 0.5019, 0.7514, 0.3076], ["Si", 0.7504, 0.5005, 0.3095], ["Si", 0.125, 0.125, 0.2696], ["Si", 0.375, 0.375, 0.2696], ["Si", 0.125, 0.625, 0.2696], ["Si", 0.375, 0.875, 0.2696], ["Si", 0.625, 0.125, 0.2696], ["Si", 0.875, 0.375, 0.2696], ["Si", 0.625, 0.625, 0.2696], ["Si", 0.875, 0.875, 0.2696], ["Si", 0.0, 0.0, 0.2311], ["Si", 0.25, 0.25, 0.2311], ["Si", 0.0, 0.5, 0.2311], ["Si", 0.25, 0.75, 0.2311], ["Si", 0.5, 0.0, 0.2311], ["Si", 0.75, 0.25, 0.2311], ["Si", 0.5, 0.5, 0.2311], ["Si", 0.75, 0.75, 0.2311], ["Si", 0.125, 0.375, 0.1926], ["Si", 0.375, 0.125, 0.1926], ["Si", 0.125, 0.875, 0.1926], ["Si", 0.375, 0.625, 0.1926], ["Si", 0.625, 0.375, 0.1926], ["Si", 0.875, 0.125, 0.1926], ["Si", 0.625, 0.875, 0.1926], ["Si", 0.875, 0.625, 0.1926], ["Si", 0.0, 0.25, 0.1541], ["Si", 0.25, 0.0, 0.1541], ["Si", 0.0, 0.75, 0.1541], ["Si", 0.25, 0.5, 0.1541], ["Si", 0.5, 0.25, 0.1541], ["Si", 0.75, 0.0, 0.1541], ["Si", 0.5, 0.75, 0.1541], ["Si", 0.75, 0.5, 0.1541], ["Si", 0.125, 0.125, 0.1155], ["Si", 0.375, 0.375, 0.1155], ["Si", 0.125, 0.625, 0.1155], ["Si", 0.375, 0.875, 0.1155], ["Si", 0.625, 0.125, 0.1155], ["Si", 0.875, 0.375, 0.1155], ["Si", 0.625, 0.625, 0.1155], ["Si", 0.875, 0.875, 0.1155], ["Si", 0.0015, 0.9986, 0.0771], ["Si", 0.2453, 0.255, 0.0775], ["Si", 0.9978, 0.5013, 0.0745], ["Si", 0.2486, 0.7501, 0.0752], ["Si", 0.498, 0.0023, 0.0771], ["Si", 0.7473, 0.2538, 0.0761], ["Si", 0.498, 0.5021, 0.0773], ["Si", 0.7516, 0.7475, 0.0773], ["Si", 0.1242, 0.3754, 0.0357], ["Si", 0.3731, 0.1331, 0.04], ["Si", 0.1219, 0.8747, 0.0357], ["Si", 0.3717, 0.6199, 0.0369], ["Si", 0.6228, 0.3833, 0.0375], ["Si", 0.8769, 0.1265, 0.0396], ["Si", 0.6243, 0.8738, 0.0404], ["Si", 0.8678, 0.6235, 0.0352], ["Si", 0.0172, 0.2276, 0.9986], ["Si", 0.2321, 0.0297, 0.0015], ["Si", 0.9679, 0.7716, 0.9974], ["Si", 0.2676, 0.4769, 0.9955], ["Si", 0.4774, 0.276, 0.0007], ["Si", 0.7677, 0.9823, 0.0035], ["Si", 0.5167, 0.7334, 0.002], ["Si", 0.7224, 0.5215, 0.9933], ["Y", 0.8376, 0.5828, 0.5769], ["O", 0.4779, 0.9574, 0.4227], ["O", 0.2282, 0.2156, 0.4271], ["Ba", 0.3622, 0.9764, 0.7683], ["N", 0.6098, 0.8438, 0.7507], ["O", 0.007, 0.727, 0.9561], ["O", 0.5586, 0.2233, 0.5525], ["O", 0.7716, 0.8604, 0.8302], ["Ba", 0.6156, 0.599, 0.905], ["O", 0.0581, 0.0892, 0.6161], ["Y", 0.9184, 0.7267, 0.8231], ["O", 0.7146, 0.0386, 0.9638], ["Ba", 0.824, 0.9328, 0.9013], ["O", 0.7399, 0.1999, 0.8945], ["Ba", 0.7173, 0.0488, 0.794], ["O", 0.7164, 0.7327, 0.4254], ["Ba", 0.0128, 0.5413, 0.6842], ["O", 0.8892, 0.6728, 0.759], ["O", 0.2982, 0.993, 0.9619], ["Y", 0.4408, 0.3586, 0.5745], ["O", 0.303, 0.7618, 0.4209], ["N", 0.617, 0.5532, 0.7653], ["O", 0.2367, 0.1939, 0.8016], ["O", 0.1355, 0.6195, 0.3967], ["O", 0.5175, 0.551, 0.4207], ["Y", 0.5124, 0.7567, 0.4305], ["Ba", 0.3692, 0.6241, 0.7458], ["O", 0.953, 0.1367, 0.5102], ["O", 0.468, 0.7083, 0.4844], ["O", 0.2531, 0.6147, 0.5384], ["O", 0.5876, 0.8829, 0.9016], ["O", 0.053, 0.3472, 0.8648], ["Y", 0.6239, 0.9791, 0.7043], ["Ba", 0.7803, 0.2673, 0.5426], ["Ba", 0.0019, 0.2544, 0.4489], ["O", 0.8583, 0.9498, 0.7056], ["O", 0.7695, 0.1628, 0.6215], ["O", 0.6327, 0.8871, 0.6501], ["Ba", 0.9158, 0.9331, 0.4861], ["O", 0.4245, 0.784, 0.8178], ["Y", 0.5099, 0.0003, 0.9484], ["O", 0.868, 0.8821, 0.9875], ["O", 0.4603, 0.801, 0.9655], ["Y", 0.9465, 0.2424, 0.6283], ["Ba", 0.665, 0.3361, 0.6744], ["Ba", 0.9957, 0.5123, 0.9199], ["O", 0.1395, 0.7438, 0.7003], ["Ba", 0.5416, 0.0772, 0.607], ["Y", 0.083, 0.0628, 0.8035], ["Y", 0.1382, 0.4854, 0.5776], ["O", 0.4448, 0.6637, 0.6738], ["O", 0.6915, 0.2963, 0.8211], ["Ba", 0.3042, 0.8451, 0.6592], ["Ba", 0.273, 0.201, 0.6839], ["O", 0.9228, 0.1827, 0.7891], ["N", 0.7545, 0.5986, 0.842], ["Ba", 0.2941, 0.5578, 0.47], ["Y", 0.9111, 0.1431, 0.7259], ["Ba", 0.2314, 0.7656, 0.9397], ["Y", 0.2133, 0.7357, 0.8337], ["O", 0.5446, 0.2128, 0.9646], ["Y", 0.6178, 0.7342, 0.8063], ["Y", 0.222, 0.3755, 0.8309], ["Y", 0.3791, 0.4814, 0.6545], ["Ba", 0.2556, 0.9839, 0.4495], ["N", 0.7548, 0.4623, 0.9505], ["O", 0.9518, 0.3996, 0.5886], ["Y", 0.6142, 0.6856, 0.6371], ["O", 0.6193, 0.634, 0.9852], ["O", 0.7778, 0.4979, 0.5257], ["O", 0.0171, 0.6721, 0.5769], ["O", 0.1297, 0.9046, 0.5081], ["Y", 0.5465, 0.2273, 0.865], ["O", 0.6978, 0.164, 0.7243], ["Ba", 0.1589, 0.1183, 0.5539], ["O", 0.9709, 0.4829, 0.4282], ["O", 0.2415, 0.5493, 0.8032], ["Y", 0.8905, 0.2406, 0.8518], ["O", 0.9877, 0.0734, 0.8618], ["O", 0.0302, 0.0245, 0.4262], ["O", 0.1248, 0.1268, 0.9857], ["O", 0.0549, 0.678, 0.8664], ["O", 0.1912, 0.4902, 0.6358], ["O", 0.9549, 0.2923, 0.6872], ["O", 0.2478, 0.3376, 0.5535], ["O", 0.7756, 0.2859, 0.4273], ["Y", 0.7194, 0.6786, 0.725], ["O", 0.4189, 0.0242, 0.7002], ["Ba", 0.8646, 0.9147, 0.6315], ["Y", 0.448, 0.9345, 0.8616], ["N", 0.7654, 0.5916, 0.6663], ["O", 0.5062, 0.084, 0.8211], ["O", 0.7149, 0.7367, 0.5838], ["O", 0.6292, 0.1226, 0.3963], ["O", 0.2122, 0.5314, 0.9572], ["Ba", 0.4813, 0.3195, 0.7741], ["Ba", 0.7437, 0.5101, 0.4555], ["Ba", 0.1929, 0.1217, 0.906], ["O", 0.8775, 0.8761, 0.3974], ["O", 0.377, 0.4004, 0.7123], ["O", 0.3695, 0.3837, 0.3974], ["O", 0.0853, 0.0427, 0.7383], ["N", 0.0945, 0.8486, 0.7965], ["N", 0.4365, 0.2835, 0.6322], ["Ba", 0.4906, 0.7244, 0.5527], ["O", 0.3154, 0.8712, 0.5849], ["O", 0.2629, 0.8876, 0.8768], ["Y", 0.7486, 0.2548, 0.9523], ["O", 0.9536, 0.265, 0.9588], ["Y", 0.7625, 0.4687, 0.7976], ["Y", 0.1698, 0.7835, 0.5544], ["Y", 0.0205, 0.8433, 0.7366], ["O", 0.3732, 0.3727, 0.9845], ["O", 0.4995, 0.5397, 0.6014], ["O", 0.4102, 0.3598, 0.8515], ["O", 0.4349, 0.0972, 0.8995]]}, "structure_after_r2scan": {"lattice_angstrom": [[10.88, 0.0, 0.0], [0.0, 10.88, 0.0], [0.0, 0.0, 35.311]], "sites_fractional": [["Si", 0.9832, 0.9809, 0.3841], ["Si", 0.2737, 0.2717, 0.3877], ["Si", 0.0227, 0.5246, 0.388], ["Si", 0.235, 0.7261, 0.3811], ["Si", 0.5265, 0.023, 0.3852], ["Si", 0.7291, 0.2328, 0.3867], ["Si", 0.4752, 0.4824, 0.3823], ["Si", 0.7735, 0.7764, 0.3856], ["Si", 0.1242, 0.3742, 0.3495], ["Si", 0.3778, 0.1282, 0.3486], ["Si", 0.1261, 0.8753, 0.3464], ["Si", 0.3736, 0.6215, 0.3426], ["Si", 0.6243, 0.3737, 0.3475], ["Si", 0.8747, 0.1276, 0.348], ["Si", 0.6278, 0.8773, 0.3465], ["Si", 0.8769, 0.6263, 0.349], ["Si", 0.0008, 0.251, 0.3092], ["Si", 0.2527, 0.0026, 0.309], ["Si", 0.9995, 0.7495, 0.3081], ["Si", 0.2449, 0.4949, 0.3072], ["Si", 0.5004, 0.2503, 0.308], ["Si", 0.7526, 0.0023, 0.3079], ["Si", 0.5022, 0.7517, 0.3078], ["Si", 0.7506, 0.501, 0.3095], ["Si", 0.125, 0.125, 0.2696], ["Si", 0.375, 0.375, 0.2696], ["Si", 0.125, 0.625, 0.2696], ["Si", 0.375, 0.875, 0.2696], ["Si", 0.625, 0.125, 0.2696], ["Si", 0.875, 0.375, 0.2696], ["Si", 0.625, 0.625, 0.2696], ["Si", 0.875, 0.875, 0.2696], ["Si", 0.0, 0.0, 0.2311], ["Si", 0.25, 0.25, 0.2311], ["Si", 0.0, 0.5, 0.2311], ["Si", 0.25, 0.75, 0.2311], ["Si", 0.5, 0.0, 0.2311], ["Si", 0.75, 0.25, 0.2311], ["Si", 0.5, 0.5, 0.2311], ["Si", 0.75, 0.75, 0.2311], ["Si", 0.125, 0.375, 0.1926], ["Si", 0.375, 0.125, 0.1926], ["Si", 0.125, 0.875, 0.1926], ["Si", 0.375, 0.625, 0.1926], ["Si", 0.625, 0.375, 0.1926], ["Si", 0.875, 0.125, 0.1926], ["Si", 0.625, 0.875, 0.1926], ["Si", 0.875, 0.625, 0.1926], ["Si", 0.0, 0.25, 0.1541], ["Si", 0.25, 0.0, 0.1541], ["Si", 0.0, 0.75, 0.1541], ["Si", 0.25, 0.5, 0.1541], ["Si", 0.5, 0.25, 0.1541], ["Si", 0.75, 0.0, 0.1541], ["Si", 0.5, 0.75, 0.1541], ["Si", 0.75, 0.5, 0.1541], ["Si", 0.125, 0.125, 0.1155], ["Si", 0.375, 0.375, 0.1155], ["Si", 0.125, 0.625, 0.1155], ["Si", 0.375, 0.875, 0.1155], ["Si", 0.625, 0.125, 0.1155], ["Si", 0.875, 0.375, 0.1155], ["Si", 0.625, 0.625, 0.1155], ["Si", 0.875, 0.875, 0.1155], ["Si", 0.0038, 0.9966, 0.0772], ["Si", 0.2468, 0.2534, 0.0777], ["Si", 0.9991, 0.5, 0.075], ["Si", 0.2499, 0.7492, 0.0756], ["Si", 0.4992, 0.0009, 0.0773], ["Si", 0.7492, 0.2521, 0.0765], ["Si", 0.4998, 0.5002, 0.0776], ["Si", 0.7526, 0.7467, 0.0774], ["Si", 0.1255, 0.374, 0.0363], ["Si", 0.3748, 0.1307, 0.0404], ["Si", 0.1249, 0.8732, 0.0357], ["Si", 0.3734, 0.6187, 0.0379], ["Si", 0.626, 0.3809, 0.0381], ["Si", 0.8794, 0.1256, 0.0402], ["Si", 0.6252, 0.8732, 0.0405], ["Si", 0.8696, 0.6214, 0.0358], ["Si", 0.0206, 0.2253, 0.9992], ["Si", 0.2349, 0.028, 0.0015], ["Si", 0.9714, 0.7683, 0.9982], ["Si", 0.2714, 0.4748, 0.9969], ["Si", 0.4806, 0.2728, 0.0018], ["Si", 0.772, 0.9807, 0.0044], ["Si", 0.5185, 0.7298, 0.0028], ["Si", 0.7254, 0.5194, 0.9943], ["Y", 0.8255, 0.5672, 0.5754], ["O", 0.4802, 0.9597, 0.4242], ["O", 0.2283, 0.2183, 0.4278], ["Ba", 0.3811, 0.9465, 0.7703], ["N", 0.6137, 0.8324, 0.7533], ["O", 0.0087, 0.7233, 0.9564], ["O", 0.5408, 0.2009, 0.5536], ["O", 0.7783, 0.838, 0.8341], ["Ba", 0.6371, 0.6082, 0.9054], ["O", 0.0114, 0.0604, 0.6114], ["Y", 0.9284, 0.7091, 0.8235], ["O", 0.7208, 0.0385, 0.9648], ["Ba", 0.8395, 0.9291, 0.9032], ["O", 0.7529, 0.1959, 0.8953], ["Ba", 0.738, 0.0276, 0.7963], ["O", 0.7176, 0.7381, 0.4269], ["Ba", 0.0039, 0.5349, 0.6788], ["O", 0.8934, 0.6754, 0.7583], ["O", 0.3023, 0.9907, 0.9622], ["Y", 0.4223, 0.3355, 0.5756], ["O", 0.3031, 0.7671, 0.4201], ["N", 0.6287, 0.5383, 0.7645], ["O", 0.2508, 0.1833, 0.7985], ["O", 0.1354, 0.6236, 0.397], ["O", 0.5202, 0.553, 0.4203], ["Y", 0.5111, 0.7578, 0.4312], ["Ba", 0.3908, 0.5932, 0.7481], ["O", 0.9371, 0.1297, 0.508], ["O", 0.4581, 0.7071, 0.4842], ["O", 0.2346, 0.6017, 0.5358], ["O", 0.604, 0.8712, 0.9056], ["O", 0.0761, 0.3281, 0.8665], ["Y", 0.6294, 0.9692, 0.7062], ["Ba", 0.7608, 0.2533, 0.5413], ["Ba", 0.0009, 0.2538, 0.4491], ["O", 0.8494, 0.9473, 0.7094], ["O", 0.7391, 0.1841, 0.6249], ["O", 0.6375, 0.8678, 0.6538], ["Ba", 0.9089, 0.9256, 0.4805], ["O", 0.443, 0.7605, 0.823], ["Y", 0.5173, 0.9934, 0.9503], ["O", 0.8713, 0.8792, 0.9886], ["O", 0.4596, 0.7957, 0.9663], ["Y", 0.9266, 0.2286, 0.6275], ["Ba", 0.6465, 0.3335, 0.6743], ["Ba", 0.005, 0.5029, 0.9203], ["O", 0.097, 0.7563, 0.6882], ["Ba", 0.5355, 0.0632, 0.6104], ["Y", 0.0931, 0.0601, 0.7999], ["Y", 0.1255, 0.4741, 0.576], ["O", 0.436, 0.6462, 0.6753], ["O", 0.6989, 0.2764, 0.8206], ["Ba", 0.2976, 0.8287, 0.6594], ["Ba", 0.2673, 0.1864, 0.6904], ["O", 0.9325, 0.1921, 0.7887], ["N", 0.7771, 0.5726, 0.8403], ["Ba", 0.2837, 0.558, 0.4665], ["Y", 0.9048, 0.1438, 0.7262], ["Ba", 0.2347, 0.7608, 0.9394], ["Y", 0.223, 0.7301, 0.834], ["O", 0.5476, 0.2092, 0.9658], ["Y", 0.6313, 0.7128, 0.8069], ["Y", 0.2348, 0.3641, 0.8293], ["Y", 0.3681, 0.4648, 0.654], ["Ba", 0.2573, 0.9867, 0.4508], ["N", 0.7595, 0.4622, 0.9515], ["O", 0.9403, 0.389, 0.5892], ["Y", 0.6047, 0.672, 0.6377], ["O", 0.6218, 0.6314, 0.9863], ["O", 0.7681, 0.4827, 0.5241], ["O", 0.0027, 0.661, 0.5771], ["O", 0.1203, 0.8974, 0.5079], ["Y", 0.5606, 0.2158, 0.8649], ["O", 0.6906, 0.1604, 0.7284], ["Ba", 0.1306, 0.1064, 0.5525], ["O", 0.9775, 0.4851, 0.4296], ["O", 0.2452, 0.5433, 0.8051], ["Y", 0.9038, 0.2353, 0.852], ["O", 0.9916, 0.064, 0.8588], ["O", 0.0347, 0.0258, 0.4249], ["O", 0.1269, 0.1243, 0.9859], ["O", 0.0658, 0.6762, 0.868], ["O", 0.1854, 0.4884, 0.6331], ["O", 0.9545, 0.2816, 0.6856], ["O", 0.2298, 0.3209, 0.5542], ["O", 0.7794, 0.2898, 0.4256], ["Y", 0.7241, 0.671, 0.7248], ["O", 0.4236, 0.0142, 0.7035], ["Ba", 0.8755, 0.8714, 0.6356], ["Y", 0.4685, 0.9187, 0.8635], ["N", 0.7609, 0.5849, 0.6659], ["O", 0.5247, 0.064, 0.8222], ["O", 0.6985, 0.7164, 0.5839], ["O", 0.6293, 0.125, 0.3975], ["O", 0.2168, 0.5285, 0.9582], ["Ba", 0.4979, 0.2772, 0.7719], ["Ba", 0.7449, 0.509, 0.4537], ["Ba", 0.2097, 0.1119, 0.902], ["O", 0.8786, 0.8786, 0.3976], ["O", 0.3822, 0.3841, 0.7131], ["O", 0.3698, 0.3857, 0.3984], ["O", 0.0777, 0.0421, 0.737], ["N", 0.1104, 0.8437, 0.7945], ["N", 0.4137, 0.2634, 0.6331], ["Ba", 0.4753, 0.7001, 0.553], ["O", 0.3035, 0.8422, 0.5868], ["O", 0.2787, 0.8809, 0.8767], ["Y", 0.752, 0.2537, 0.9529], ["O", 0.956, 0.2657, 0.9599], ["Y", 0.7716, 0.4432, 0.795], ["Y", 0.1555, 0.7709, 0.5536], ["Y", 0.0147, 0.8408, 0.7359], ["O", 0.3771, 0.3708, 0.9862], ["O", 0.4913, 0.5147, 0.6037], ["O", 0.4192, 0.3395, 0.8495], ["O", 0.4509, 0.0847, 0.8999]]}, "definitions": "The barrier for holes is the channel's valence edge less the insulator's, and that for electrons is the insulator's conduction edge less the channel's. By our own rule, the glass's valence edge passes over one filled level for every 20 anions, which in oxides usually puts it 0.2 to 0.7 eV under the highest, and with nitrogen can put it further. Its conduction edge passes over up to as many empty levels that are spread over fewer than ten atoms.", "run_times": ["r²SCAN and HSE06 on the channel's crystal in our DFT code (8 atoms): 26 s on 16 vCPUs (Intel Xeon).", "melt, quench and vibrations of the glass with PET-MAD, 6 runs (92 atoms): 1,623 to 1,756 s each on 4 vCPUs (AMD EPYC).", "r²SCAN relaxation of the glass in our DFT code, 6 runs (92 atoms): 208 to 946 s each on 16 vCPUs (AMD EPYC, Intel Xeon).", "levels of the glass in our DFT code, once with HSE06 and twice with dielectric-dependent PBE0, 6 runs (92 atoms): 275 to 505 s each on 16 vCPUs (AMD EPYC, Intel Xeon).", "melt and quench of the insulator on the channel with PET-MAD, 10 runs (204 atoms): 777 to 1,339 s each on 16 vCPUs (AMD EPYC).", "r²SCAN relaxation of the stack in our DFT code, 10 runs (204 atoms): 144 to 577 s each on 16 vCPUs (AMD EPYC, Intel Xeon)."]}